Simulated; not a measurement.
{"formula": "Hf3PtC", "space_group": "Cmcm", "property": "orbital make-up of the electronic states", "method": {"name": "r²SCAN, with Löwdin's projections of the states", "program": "our DFT code", "known_error": "In our tests on 61 crystals, our DFT code and VASP agreed within 0.05 eV on a centre and 1 point on a share nine times in ten, but another choice of orbitals often changes a share by 10 to 60% of itself, and typically moves a centre by 0.1 eV, or by 0.3 for an early metal's d and 0.7 for a metal's p."}, "notes": ["Our DFT code projects the states on free atoms' orbitals, made orthogonal by Löwdin's method, and our own script averages over energy, so counts and shares are approximate.", "A shell's centre is the mean energy of the middle 80% of its filled states, over all its element's atoms, and its marks are the means around their 10% and 90% points. Its count includes its share of the bonds, so a formally empty shell has one too.", "Energies are from the Fermi level, and states are counted down to −12 eV, or −17 for Hf 5d and C 2p. A shell may have gaps between its marks, so its centre is a mean and needn't be a level. Weight in a distant band can pull a mark far out, and the centre too.", "Densities of states are of both spins, and are converged to about 5%, except beside narrow peaks and in dips. Those at the Fermi level are averaged over about 0.1 eV, so beside a steep edge they take in its tail.", "The rest of the states lies in shells that aren't named, such as most elements' outer s, or in no orbital, as between the atoms. Most metals' empty p shells aren't projected on, so their neighbours' counts and shares take in part of that weight.", "These states are calculated without spin–orbit coupling, which would split Hf 5d and Pt 5d."], "values": {"filled_shells": {"Hf 5d": {"electrons_per_atom": 2.9, "centre_eV": -2.53, "lower_mark_eV": -6.4, "upper_mark_eV": -0.3}, "Pt 5d": {"electrons_per_atom": 8.8, "centre_eV": -4.07, "lower_mark_eV": -5.0, "upper_mark_eV": -2.6}, "C 2p": {"electrons_per_atom": 3.4, "centre_eV": -3.26, "lower_mark_eV": -5.3, "upper_mark_eV": -1.6}}, "states_at_the_fermi_level_per_eV_per_atom": 0.47, "mean_states_per_eV_per_atom_in_ranges_from_the_fermi_level": {"−1.5 to 0 eV": 0.7, "−0.3 to 0 eV": 0.64, "0 to 0.3 eV": 0.39, "0 to 1.5 eV": 0.48}, "shares_at_the_fermi_level_percent": {"Hf 5d": 74, "Pt 5d": 9, "C 2p": 3, "the rest": 14}, "states_at_the_fermi_level_per_eV_per_atom_of_its_element": {"Hf 5d": 0.58, "Pt 5d": 0.21, "C 2p": 0.077}}, "structure": {"cell": {"a": 3.321, "b": 11.567, "c": 8.852}, "sites": [["Hf", "4c", 0, 0.0563, 0.25], ["Hf", "8f", 0, 0.3718, 0.0588], ["Pt", "4c", 0, 0.747, 0.25], ["C", "4a", 0, 0, 0]], "relaxed_in": "r²SCAN", "starting_structure": "a calculated one from the Alexandria database"}, "ground_state": {"method": "r²SCAN", "program": "our DFT code", "energy_above_hull_meV_per_atom": 0, "magnetic_order": "none"}, "notes_on_the_results": {"notes": ["Within 1.5 eV of the Fermi level the density of states, per eV and atom and averaged over about 0.1 eV, is highest (0.92) at −0.90 eV. It stays above half of that from −1.13 to +0.03 eV. Within 1.5 eV of the Fermi level it is lowest (0.37) at +0.25 eV."]}, "run_times": {"this_property": ["Our DFT code, r²SCAN single point with density of states (10 atoms, 484 k-points, 3,528-point k-mesh for the density of states): 68 s on 16 vCPUs (AMD EPYC)."]}}